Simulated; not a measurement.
{"formula": "Sr2PdAu3Sb4", "space_group": "P-4m2", "property": "electric field gradients and quadrupole couplings", "method": {"name": "r²SCAN+rVV10", "program": "our DFT code", "known_error": "These runs use's own PAW data, which differ from the ground state's."}, "notes": ["The gradients are for atoms at rest. Vzz is the tensor's principal value of largest size. A coupling is the size of eQVzz/h, for the isotope's tabulated quadrupole moment Q (Stone, IAEA, INDC(NDS)-0833, 2021). A site's number counts its element's sites in the structure's order.", "Spin–orbit coupling is left out, which can move the gradients at and beside Au and Sb. In our tests it moved some heavy elements' by next to nothing, and Bi's in Bi₂Se₃ by over half."], "caution": "Some of these results are doubtful; see the notes after them.", "structure": {"cell": {"a": 4.675, "c": 11.374}, "sites": [["Sr", "2g", 0, 0.5, 0.2347], ["Pd", "1a", 0, 0, 0], ["Au", "1b", 0.5, 0.5, 0], ["Au", "2g", 0, 0.5, 0.6431], ["Sb", "1c", 0.5, 0.5, 0.5], ["Sb", "1d", 0, 0, 0.5], ["Sb", "2g", 0, 0.5, 0.8753]], "relaxed_in": "r²SCAN+rVV10", "starting_structure": "a calculated one from the Alexandria database"}, "values": {"sites": {"Sr": {"Vzz_1e21_V_per_m2": -0.91, "asymmetry": 0.95, "isotope": "87Sr", "quadrupole_coupling_size_MHz": 6.71, "highest_NQR_line_MHz": 1.03}, "Pd": {"Vzz_1e21_V_per_m2": -0.81, "asymmetry": 0.0, "isotope": "105Pd", "quadrupole_coupling_size_MHz": 12.9, "highest_NQR_line_MHz": 3.87}, "Au1": {"Vzz_1e21_V_per_m2": -4.6, "asymmetry": 0.0, "Vzz_axis": "along c", "isotope": "197Au", "quadrupole_coupling_size_MHz": 60.9, "highest_NQR_line_MHz": 30.4}, "Au2": {"Vzz_1e21_V_per_m2": -12.9, "asymmetry": 0.1, "Vzz_axis": "along c (towards a neighbouring Sb)", "isotope": "197Au", "quadrupole_coupling_size_MHz": 171, "highest_NQR_line_MHz": 85.7}, "Sb1": {"Vzz_1e21_V_per_m2": -20.4, "asymmetry": 0.0, "isotope": "121Sb", "quadrupole_coupling_size_MHz": 268, "highest_NQR_line_MHz": 80.3}, "Sb2": {"Vzz_1e21_V_per_m2": -21.5, "asymmetry": 0.0, "isotope": "121Sb", "quadrupole_coupling_size_MHz": 283, "highest_NQR_line_MHz": 84.8}, "Sb3": {"Vzz_1e21_V_per_m2": -8.13, "asymmetry": 0.07, "isotope": "121Sb", "quadrupole_coupling_size_MHz": 107, "highest_NQR_line_MHz": 32.0}}}, "ground_state": {"method": "r²SCAN+rVV10", "program": "our DFT code", "energy_above_hull_meV_per_atom": 85, "magnetic_order": "none"}, "notes_on_the_results": {"notes": ["By Löwdin's projections in our DFT code, Au1's d orbitals hold 9.67 electrons, and dxy + dx²−y² − (dxz + dyz)/2 − dz² is +0.02, with z along the axis of Vzz; Au2's d orbitals hold 9.64 electrons, and dxy + dx²−y² − (dxz + dyz)/2 − dz² is +0.02, with z along the axis of Vzz. These counts move charge from anions to cations, so they compare only between sites with like neighbours, and to about 0.03 electron. A positive imbalance makes Vzz more positive, but uneven p orbitals, which aren't counted, often outweigh it.", "The gradient at Pd is what is left of large parts that cancel. In our repeats of gradients over 0.3 × 10²¹ V/m² that passed our other checks, our DFT code's and VASP's sizes differed by over a quarter at 3 of 36 sites of Pd.", "The gradient at Au1 and Au2 is less sure than the known error says. Those of linear gold(I) were 11 to 38% too small, and those of square-planar gold(III) up to 1.9 mm/s off, most of all where the measured one is near zero.", "At Sr, Pd, Sb1, Sb2 and Sb3, a coarser mesh of k-points may change the gradient by up to a quarter, or by 0.04 × 10²¹ V/m² where it is small.", "Where the asymmetry is near 1, Vzz's sign and axis say little."]}, "run_times": {"this_property": ["Our DFT code, r²SCAN+rVV10 single point with electric field gradients (10 atoms, 1,620 k-points): 2.5 min on 4 vCPUs (Intel Xeon).", "Our DFT code, r²SCAN+rVV10 single point with electric field gradients on a coarser k-mesh as a check (10 atoms, 768 k-points): 62 s on 4 vCPUs (Intel Xeon).", "Our DFT code, r²SCAN+rVV10 single point (10 atoms, 384 k-points): 60 s on 4 vCPUs (AMD EPYC).", "Together these used 18 vCPU-minutes."]}}